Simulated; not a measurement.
{"formula": "Ni2Rh", "space_group": "Cmcm", "property": "magnetic moments under pressure", "method": {"name": "r²SCAN, from cells of slightly less and more volume with the shape and atoms relaxed, at 0 K", "program": "dft", "known_error": "In our tests of r²SCAN on three strongly magnetic metals, the net moment's fall with pressure was within 12% of the measured one in two of them, but three times too small in YFe₂, and in 29 crystals whose d ln m/d ln V was 1 or more, another meta-GGA found no magnetic order in half, and typically differed by a factor of two in the rest."}, "notes": ["The remaining notes are on the crystal's structure and ground state.", "r²SCAN can give a metal moments that are too large, or that the real one lacks, and can choose the wrong order."], "caution": "The crystal's structure or ground state is in some doubt; see the notes after the results.", "structure": {"cell": {"a": 3.605, "b": 10.893, "c": 3.624}, "sites": [["Ni", "4c", 0, 0.0841, 0.25], ["Ni", "4c", 0, 0.752, 0.25], ["Rh", "4c", 0, 0.4123, 0.25]], "relaxed_in": "r²SCAN", "starting_structure": "a calculated one from the Alexandria database"}, "values": {"log_moment_slope_with_log_volume": 0.61, "hydrostatic_bulk_modulus_GPa": 227}, "ground_state": {"method": "r²SCAN", "program": "dft", "energy_above_hull_meV_per_atom": 8, "magnetic_order": "ferromagnetic"}, "notes_on_the_results": {"notes": ["With 2% less and more volume (steps of 0.02 in ln V), and the shape and atoms relaxed, in the same magnetic order, the pressure changes by +4.76 and −4.32 GPa, which is a bulk modulus of 227 GPa. Each 1% of volume changes a by 0.35%, b by 0.32% and c by 0.33%.", "The integral of the spin density's size, which is 1.05 μB per atom, changes by −1.28% when squeezed and by +1.17% when stretched, so d ln m/d ln V is 0.61. The net moment changes by −0.025 and +0.022 μB per formula unit.", "The remaining notes are on the crystal's structure and ground state.", "The ground state leaves out spin–orbit coupling, which is strong on Rh, and can change or remove the moments, and with them the order and any gap."]}, "run_times": {"this_property": ["r²SCAN relaxation in a fixed cell, 6 runs (6 atoms, 1,200 k-points, spin-polarised): from 19 s (2 steps) to 32 s (4 steps) on 16 vCPUs (Intel Xeon), summing to 2.6 min."]}}